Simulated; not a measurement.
{"formula": "Rh2VSn", "space_group": "I4/mmm", "property": "relaxed structure and ground state", "method": {"name": "r²SCAN+rVV10", "program": "dft", "spin_orbit_shift_from": {"band gap": "r²SCAN+rVV10+SOC", "formation energy": "r²SCAN+rVV10+SOC"}, "in_general": "The crystal is relaxed with density functional theory in a plane-wave PAW code, using r²SCAN+rVV10, with spin. That is r²SCAN, a meta-GGA functional, with the nonlocal rVV10 term for dispersion forces. DFT starts from a learned potential's guess (PET-MAD or PET-OMat) where that lies near the starting structure, and from the starting structure too where the guess goes far. A few collinear magnetic orders are tried wherever a moment survives, and the relaxation keeps the starting symmetry unless such an order lowers it. All this is at 0 K, for perfectly ordered crystals, without zero-point energy, spin–orbit coupling or a Hubbard U.", "caveats": ["In our tests, without rVV10, r²SCAN made most magnetic metals' net moments too large, a few by over half. A weak moment can be several times too large, and even a large one may not be real."]}, "notes": ["In our tests, without rVV10, r²SCAN made most magnetic metals' net moments too large, a few by over half. A weak moment can be several times too large, and even a large one may not be real."], "values": {"volume_Å3_per_atom": 15.07, "density_g_per_cm3": 10.35, "formation_energy_eV_per_atom": -0.507, "cohesive_energy_eV_per_atom": 5.52, "band_gap_eV": 0.0, "formation_energy_with_spin_orbit_eV_per_atom": -0.503, "band_gap_with_spin_orbit_eV": 0.0, "magnetic_order": "antiferromagnetic", "net_spin_moment_μB_per_formula_unit": 0.0, "largest_atomic_spin_moment_μB": 1.75}, "structure": {"cell": {"a": 4.098, "c": 7.178}, "sites": [["Rh", "4d", 0, 0.5, 0.25], ["V", "2a", 0, 0, 0], ["Sn", "2b", 0, 0, 0.5]], "relaxed_in": "r²SCAN+rVV10", "starting_structure": "a measured one from the Crystallography Open Database", "before_relaxation": {"space_group": "I4/mmm", "cell": {"a": 4.062, "c": 7.291}, "sites": [["Rh", "4d", 0, 0.5, 0.25], ["V", "2a", 0, 0, 0], ["Sn", "2b", 0, 0, 0.5]]}}, "measured": ["Measured at an unlisted temperature: a = 4.062 Å and c = 7.291 Å (Suits, Solid State Communications 18, 423, 1976; COD 1522974). The relaxed volume is 0.2% larger."], "notes_on_the_results": {"notes": ["Relaxed Rh₂VSn: space group I4/mmm, 4 atoms in the primitive cell, 15.07 Å³ per atom, 10.35 g/cm³", "Neighbours: Rh has 4 V at 2.72 Å, 4 Sn at 2.72 Å and 4 Rh at 2.90 Å [cuboctahedron]. V has 8 Rh at 2.72 Å and 4 Sn at 2.90 Å [cuboctahedron]. Sn has 8 Rh at 2.72 Å and 4 V at 2.90 Å [cuboctahedron].", "Formation energy: −0.507 eV per atom, from fcc Rh (space group Fm-3m), bcc V (space group Im-3m) and grey Sn (space group Fd-3m).", "Magnetism: undecided, since the lowest states are too close to rank with confidence. One has a net moment of 1.8 μB per formula unit, and the results here are for another, which is antiferromagnetic, with no net moment. Spins are opposed in all of the V–V pairs at 4.10 Å and in half at 4.61 Å. The spins form (111) layers 1.3 Å apart, two up and two down. The moments within atomic spheres, whose radii are about 0.4 of each atom's shortest bond and so grow with it, are V ±1.75 μB.", "This is the lowest state found from eight collinear starts. On the structure relaxed from parallel spins, rougher runs with fewer k-points give the states these energies in meV per V, by the share of V–V pairs that are opposed: this order (all at 4.08 Å, half at 4.62 Å and all at 7.21 Å), −0.2; parallel, 0; none at 4.08 Å, half at 4.62 Å and all at 7.21 Å, +1.0; none at 4.08 Å, all at 4.62 Å and none at 7.21 Å, +5.0. With each relaxed and with the full k-points, this state lies 2.9 meV per V below parallel spins. The list leaves out further states, from +5.5 up.", "Band gap (r²SCAN+rVV10): none, so it is a metal. The density of states at the Fermi level, averaged over about 0.1 eV, is 0.40 per eV per atom.", "In r²SCAN+rVV10 it is a metal with spin–orbit coupling and without it. The coupling raises the density of states at the Fermi level by 0.02 per eV per atom, to 0.42.", "Spin moments in μB with the coupling (and without it, on the same k-mesh), given without their signs, and started from the ground state's own along c: V 1.75 (1.75). Orbital moments aren't counted.", "In r²SCAN+rVV10 the coupling raises the formation energy by 0.004 eV per atom, to −0.503."]}, "run_times": {"this_calculation": ["r²SCAN+rVV10 single point, 5 runs: from 6 s (4 atoms, 600 k-points, light settings) to 21 s (8 atoms, 300 k-points, spin-polarised, light settings) on 4 vCPUs, summing to 53 s.", "r²SCAN+rVV10 single point, 7 runs (spin-polarised): from 8 s (16 atoms, 144 k-points, light settings) to 83 s (16 atoms, 864 k-points) on 16 vCPUs, summing to 3.5 min.", "r²SCAN+rVV10 relaxation (4 atoms, 600 k-points, spin-polarised, 5 steps): 22 s on 4 vCPUs (AMD EPYC).", "r²SCAN+rVV10 relaxation, 4 runs (spin-polarised): from 16 s (8 atoms, 1,728 k-points, 4 steps) to 67 s (16 atoms, 864 k-points, 5 steps) on 16 vCPUs, summing to 2.1 min.", "r²SCAN+rVV10 single point (8 atoms, 300 k-points, spin-polarised, light settings): 21 s on 4 vCPUs (AMD EPYC).", "r²SCAN+rVV10 single point with band energies (16 atoms, 864 k-points, bands at 99 k-points, spin-polarised): 55 s on 16 vCPUs (Intel Xeon).", "r²SCAN+rVV10 single point with density of states (16 atoms, 75 k-points, 600-point k-mesh for the density of states, spin-polarised): 19 s on 16 vCPUs (AMD EPYC).", "r²SCAN+rVV10+SOC single point with density of states (16 atoms, 75 k-points, 600-point k-mesh for the density of states): 2.4 min on 16 vCPUs (AMD EPYC).", "Together these used 2.5 vCPU-hours."]}}